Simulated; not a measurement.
{"formula": "Gd2Ge2O7", "space_group": "P4_12_12", "property": "infrared spectrum", "method": {"name": "r²SCAN, from the harmonic vibrations at Γ and the Born charges, with those charges from Berry phases, and with the electronic permittivity in HSE06", "program": "dft", "known_error": "In our tests of r²SCAN on 200 measured infrared and Raman lines of 41 crystals, half of the frequencies were within 1.6% and nine in ten within 7%, soft ones worst, but no intensity was compared with a measurement; none of those tests was on a magnet."}, "notes": ["In our tests HSE06's electronic permittivity was 5% below the measured one in MnO, and 7 to 25% below PBEsol+U's in four oxides.", "By symmetry, the optical modes are 16A1 + 17B1 + 16B2, seen in Raman spectra alone; 16A2, seen in infrared spectra alone; and 32E, seen in both Raman and infrared spectra.", "Only a few kinds of bond are examined in naming a mode's motion, so it may also stretch others.", "The lines are at their harmonic, transverse frequencies. Stability away from Γ wasn't calculated. Intensities are areas, averaged over directions and for a mole of the formula as it's written. A relative one has the largest as 100, and is null where symmetry forbids the line. Brackets give the direction of the field that is absorbed. Only the main shares of the kinetic energy are given.", "The remaining notes are on the crystal's structure and ground state.", "The gap in r²SCAN is typically 20 to 30% too narrow, by our tests.", "r²SCAN can choose the wrong magnetic order, or give one to a crystal that really has none."], "caution": "The crystal's structure or ground state is in some doubt; see the notes after the results.", "values": {"infrared_active_lines": 48, "strongest_line_cm-1": 668, "its_intensity_km_per_mol": 1759, "total_intensity_km_per_mol": 7974, "highest_polar_longitudinal_frequency_cm-1": 887, "lines": [{"frequency_cm-1": 50, "symmetry": "A2 (∥ c)", "relative_intensity": 0, "raman_active": false, "kinetic_energy": "Gd 65%, Ge 19%, O 16%"}, {"frequency_cm-1": 52, "symmetry": "B1", "relative_intensity": null, "raman_active": true, "kinetic_energy": "Gd 61%, Ge 20%, O 19%"}, {"frequency_cm-1": 63, "symmetry": "A1", "relative_intensity": null, "raman_active": true, "kinetic_energy": "Gd 63%, Ge 23%"}, {"frequency_cm-1": 65, "symmetry": "B2", "relative_intensity": null, "raman_active": true, "kinetic_energy": "Gd 66%, Ge 20%"}, {"frequency_cm-1": 73, "symmetry": "E (⊥ c)", "relative_intensity": 0, "raman_active": true, "kinetic_energy": "Gd 66%, Ge 19%, O 15%"}, {"frequency_cm-1": 86, "symmetry": "B1", "relative_intensity": null, "raman_active": true, "kinetic_energy": "Gd 71%, O 22%"}, {"frequency_cm-1": 88, "symmetry": "E (⊥ c)", "relative_intensity": 0, "raman_active": true, "kinetic_energy": "Gd 46%, Ge 31%, O 23%"}, {"frequency_cm-1": 98, "symmetry": "A1", "relative_intensity": null, "raman_active": true, "kinetic_energy": "Gd 90%"}, {"frequency_cm-1": 104, "symmetry": "E (⊥ c)", "relative_intensity": 0, "raman_active": true, "kinetic_energy": "Gd 79%"}, {"frequency_cm-1": 109, "symmetry": "E (⊥ c)", "relative_intensity": 0, "raman_active": true, "kinetic_energy": "Gd 73%, Ge 19%"}, {"frequency_cm-1": 113, "symmetry": "B2", "relative_intensity": null, "raman_active": true, "kinetic_energy": "Gd 50%, Ge 33%, O 17%"}, {"frequency_cm-1": 114, "symmetry": "B1", "relative_intensity": null, "raman_active": true, "kinetic_energy": "Gd 54%, Ge 23%, O 23%"}, {"frequency_cm-1": 114, "symmetry": "A2 (∥ c)", "relative_intensity": 3, "raman_active": false, "kinetic_energy": "Gd 61%, Ge 21%, O 18%"}, {"frequency_cm-1": 116, "symmetry": "A1", "relative_intensity": null, "raman_active": true, "kinetic_energy": "Gd 85%"}, {"frequency_cm-1": 128, "symmetry": "A2 (∥ c)", "relative_intensity": 0, "raman_active": false, "kinetic_energy": "O 85%", "motion": "bends Ge₂O₇ groups"}, {"frequency_cm-1": 133, "symmetry": "E (⊥ c)", "relative_intensity": 0, "raman_active": true, "kinetic_energy": "Gd 60%, Ge 25%, O 15%"}, {"frequency_cm-1": 137, "symmetry": "E (⊥ c)", "relative_intensity": 4, "raman_active": true, "kinetic_energy": "O 72%", "motion": "bends Ge₂O₇ groups"}, {"frequency_cm-1": 139, "symmetry": "B1", "relative_intensity": null, "raman_active": true, "kinetic_energy": "Ge 62%, O 35%", "motion": "shifts Ge₂O₇ groups"}, {"frequency_cm-1": 143, "symmetry": "E (⊥ c)", "relative_intensity": 0, "raman_active": true, "kinetic_energy": "O 39%, Gd 37%, Ge 24%"}, {"frequency_cm-1": 146, "symmetry": "A2 (∥ c)", "relative_intensity": 2, "raman_active": false, "kinetic_energy": "O 52%, Ge 37%"}, {"frequency_cm-1": 153, "symmetry": "B2", "relative_intensity": null, "raman_active": true, "kinetic_energy": "Gd 60%, O 27%"}, {"frequency_cm-1": 161, "symmetry": "E (⊥ c)", "relative_intensity": 4, "raman_active": true, "kinetic_energy": "O 60%, Gd 29%"}, {"frequency_cm-1": 161, "symmetry": "A1", "relative_intensity": null, "raman_active": true, "kinetic_energy": "O 72%, Ge 26%", "motion": "bends Ge₂O₇ groups"}, {"frequency_cm-1": 163, "symmetry": "B1", "relative_intensity": null, "raman_active": true, "kinetic_energy": "Gd 61%, O 38%"}, {"frequency_cm-1": 168, "symmetry": "A2 (∥ c)", "relative_intensity": 4, "raman_active": false, "kinetic_energy": "O 35%, Gd 34%, Ge 31%"}, {"frequency_cm-1": 169, "symmetry": "B2", "relative_intensity": null, "raman_active": true, "kinetic_energy": "O 62%, Gd 28%"}, {"frequency_cm-1": 184, "symmetry": "B2", "relative_intensity": null, "raman_active": true, "kinetic_energy": "O 46%, Ge 30%, Gd 24%", "motion": "bends Ge₂O₇ groups"}, {"frequency_cm-1": 186, "symmetry": "E (⊥ c)", "relative_intensity": 11, "raman_active": true, "kinetic_energy": "Ge 35%, O 35%, Gd 30%"}, {"frequency_cm-1": 191, "symmetry": "A1", "relative_intensity": null, "raman_active": true, "kinetic_energy": "O 45%, Gd 30%, Ge 25%"}, {"frequency_cm-1": 194, "symmetry": "E (⊥ c)", "relative_intensity": 0, "raman_active": true, "kinetic_energy": "O 72%, Gd 15%"}, {"frequency_cm-1": 194, "symmetry": "B1", "relative_intensity": null, "raman_active": true, "kinetic_energy": "O 62%, Ge 24%"}, {"frequency_cm-1": 197, "symmetry": "A2 (∥ c)", "relative_intensity": 13, "raman_active": false, "kinetic_energy": "O 77%", "motion": "bends Ge₂O₇ groups"}, {"frequency_cm-1": 204, "symmetry": "B1", "relative_intensity": null, "raman_active": true, "kinetic_energy": "O 95%", "motion": "bends Ge₂O₇ groups"}, {"frequency_cm-1": 220, "symmetry": "E (⊥ c)", "relative_intensity": 8, "raman_active": true, "kinetic_energy": "O 64%, Ge 25%", "motion": "bends Ge₂O₇ groups"}, {"frequency_cm-1": 221, "symmetry": "B2", "relative_intensity": null, "raman_active": true, "kinetic_energy": "O 40%, Gd 37%, Ge 23%", "motion": "stretches Gd–O"}, {"frequency_cm-1": 222, "symmetry": "A1", "relative_intensity": null, "raman_active": true, "kinetic_energy": "O 50%, Ge 44%"}, {"frequency_cm-1": 227, "symmetry": "B1", "relative_intensity": null, "raman_active": true, "kinetic_energy": "O 47%, Ge 37%, Gd 16%"}, {"frequency_cm-1": 228, "symmetry": "A2 (∥ c)", "relative_intensity": 0, "raman_active": false, "kinetic_energy": "O 47%, Gd 30%, Ge 23%", "motion": "stretches Gd–O"}, {"frequency_cm-1": 232, "symmetry": "E (⊥ c)", "relative_intensity": 9, "raman_active": true, "kinetic_energy": "O 57%, Ge 25%, Gd 18%", "motion": "stretches Gd–O"}, {"frequency_cm-1": 239, "symmetry": "E (⊥ c)", "relative_intensity": 4, "raman_active": true, "kinetic_energy": "O 60%, Ge 26%", "motion": "bends Ge₂O₇ groups"}, {"frequency_cm-1": 242, "symmetry": "A1", "relative_intensity": null, "raman_active": true, "kinetic_energy": "O 52%, Ge 30%, Gd 18%", "motion": "bends Ge₂O₇ groups"}, {"frequency_cm-1": 253, "symmetry": "E (⊥ c)", "relative_intensity": 0, "raman_active": true, "kinetic_energy": "O 50%, Ge 38%", "motion": "bends Ge₂O₇ groups"}, {"frequency_cm-1": 256, "symmetry": "B2", "relative_intensity": null, "raman_active": true, "kinetic_energy": "O 46%, Ge 29%, Gd 25%", "motion": "bends Ge₂O₇ groups"}, {"frequency_cm-1": 258, "symmetry": "B1", "relative_intensity": null, "raman_active": true, "kinetic_energy": "O 51%, Ge 41%", "motion": "bends Ge₂O₇ groups"}, {"frequency_cm-1": 267, "symmetry": "E (⊥ c)", "relative_intensity": 0, "raman_active": true, "kinetic_energy": "O 59%, Ge 23%, Gd 18%"}, {"frequency_cm-1": 275, "symmetry": "E (⊥ c)", "relative_intensity": 30, "raman_active": true, "kinetic_energy": "O 85%", "motion": "bends Ge₂O₇ groups"}, {"frequency_cm-1": 278, "symmetry": "A2 (∥ c)", "relative_intensity": 0, "raman_active": false, "kinetic_energy": "O 56%, Ge 28%, Gd 16%", "motion": "stretches Gd–O"}, {"frequency_cm-1": 285, "symmetry": "B1", "relative_intensity": null, "raman_active": true, "kinetic_energy": "O 78%, Ge 16%", "motion": "bends Ge₂O₇ groups"}, {"frequency_cm-1": 285, "symmetry": "A1", "relative_intensity": null, "raman_active": true, "kinetic_energy": "O 83%, Ge 16%", "motion": "bends Ge₂O₇ groups"}, {"frequency_cm-1": 295, "symmetry": "B2", "relative_intensity": null, "raman_active": true, "kinetic_energy": "O 79%, Ge 19%", "motion": "bends Ge₂O₇ groups"}, {"frequency_cm-1": 306, "symmetry": "E (⊥ c)", "relative_intensity": 10, "raman_active": true, "kinetic_energy": "O 63%, Ge 34%", "motion": "bends Ge₂O₇ groups"}, {"frequency_cm-1": 314, "symmetry": "A1", "relative_intensity": null, "raman_active": true, "kinetic_energy": "O 71%, Ge 29%", "motion": "bends Ge₂O₇ groups"}, {"frequency_cm-1": 335, "symmetry": "A2 (∥ c)", "relative_intensity": 26, "raman_active": false, "kinetic_energy": "O 78%, Ge 17%", "motion": "bends Ge₂O₇ groups"}, {"frequency_cm-1": 338, "symmetry": "E (⊥ c)", "relative_intensity": 5, "raman_active": true, "kinetic_energy": "O 77%, Ge 21%", "motion": "bends Ge₂O₇ groups"}, {"frequency_cm-1": 347, "symmetry": "B2", "relative_intensity": null, "raman_active": true, "kinetic_energy": "O 79%, Ge 19%", "motion": "bends Ge₂O₇ groups"}, {"frequency_cm-1": 349, "symmetry": "B1", "relative_intensity": null, "raman_active": true, "kinetic_energy": "O 96%", "motion": "bends Ge₂O₇ groups"}, {"frequency_cm-1": 358, "symmetry": "A1", "relative_intensity": null, "raman_active": true, "kinetic_energy": "O 76%, Ge 21%", "motion": "bends Ge₂O₇ groups"}, {"frequency_cm-1": 367, "symmetry": "A2 (∥ c)", "relative_intensity": 20, "raman_active": false, "kinetic_energy": "O 80%, Ge 17%", "motion": "bends Ge₂O₇ groups"}, {"frequency_cm-1": 369, "symmetry": "E (⊥ c)", "relative_intensity": 0, "raman_active": true, "kinetic_energy": "O 80%, Ge 18%", "motion": "bends Ge₂O₇ groups"}, {"frequency_cm-1": 370, "symmetry": "B2", "relative_intensity": null, "raman_active": true, "kinetic_energy": "O 74%, Ge 24%", "motion": "bends Ge₂O₇ groups"}, {"frequency_cm-1": 385, "symmetry": "E (⊥ c)", "relative_intensity": 12, "raman_active": true, "kinetic_energy": "O 83%, Ge 16%", "motion": "bends Ge₂O₇ groups"}, {"frequency_cm-1": 409, "symmetry": "E (⊥ c)", "relative_intensity": 0, "raman_active": true, "kinetic_energy": "O 91%", "motion": "bends Ge₂O₇ groups"}, {"frequency_cm-1": 409, "symmetry": "A2 (∥ c)", "relative_intensity": 8, "raman_active": false, "kinetic_energy": "O 78%, Ge 21%", "motion": "bends Ge₂O₇ groups"}, {"frequency_cm-1": 414, "symmetry": "A1", "relative_intensity": null, "raman_active": true, "kinetic_energy": "O 93%", "motion": "bends Ge₂O₇ groups"}, {"frequency_cm-1": 424, "symmetry": "B2", "relative_intensity": null, "raman_active": true, "kinetic_energy": "O 89%", "motion": "bends Ge₂O₇ groups"}, {"frequency_cm-1": 427, "symmetry": "B1", "relative_intensity": null, "raman_active": true, "kinetic_energy": "O 80%, Ge 18%", "motion": "bends Ge₂O₇ groups"}, {"frequency_cm-1": 432, "symmetry": "A1", "relative_intensity": null, "raman_active": true, "kinetic_energy": "O 96%", "motion": "bends Ge₂O₇ groups"}, {"frequency_cm-1": 432, "symmetry": "E (⊥ c)", "relative_intensity": 6, "raman_active": true, "kinetic_energy": "O 87%", "motion": "bends Ge₂O₇ groups"}, {"frequency_cm-1": 434, "symmetry": "A2 (∥ c)", "relative_intensity": 13, "raman_active": false, "kinetic_energy": "O 97%", "motion": "bends Ge₂O₇ groups"}, {"frequency_cm-1": 460, "symmetry": "E (⊥ c)", "relative_intensity": 14, "raman_active": true, "kinetic_energy": "O 90%", "motion": "bends Ge₂O₇ groups"}, {"frequency_cm-1": 462, "symmetry": "B1", "relative_intensity": null, "raman_active": true, "kinetic_energy": "O 96%", "motion": "bends Ge₂O₇ groups"}, {"frequency_cm-1": 464, "symmetry": "E (⊥ c)", "relative_intensity": 4, "raman_active": true, "kinetic_energy": "O 86%", "motion": "bends Ge₂O₇ groups"}, {"frequency_cm-1": 489, "symmetry": "B2", "relative_intensity": null, "raman_active": true, "kinetic_energy": "O 83%, Ge 16%", "motion": "bends Ge₂O₇ groups"}, {"frequency_cm-1": 507, "symmetry": "A1", "relative_intensity": null, "raman_active": true, "kinetic_energy": "O 67%, Ge 33%", "motion": "stretches Ge–O symmetrically"}, {"frequency_cm-1": 513, "symmetry": "E (⊥ c)", "relative_intensity": 23, "raman_active": true, "kinetic_energy": "O 78%, Ge 21%", "motion": "stretches Gd–O"}, {"frequency_cm-1": 521, "symmetry": "B2", "relative_intensity": null, "raman_active": true, "kinetic_energy": "O 76%, Ge 24%", "motion": "stretches Ge–O symmetrically"}, {"frequency_cm-1": 661, "symmetry": "A1", "relative_intensity": null, "raman_active": true, "kinetic_energy": "O 86%", "motion": "stretches Ge–O antisymmetrically"}, {"frequency_cm-1": 667, "symmetry": "B1", "relative_intensity": null, "raman_active": true, "kinetic_energy": "O 87%", "motion": "stretches Ge–O antisymmetrically"}, {"frequency_cm-1": 668, "symmetry": "E (⊥ c)", "relative_intensity": 100, "raman_active": true, "kinetic_energy": "O 86%", "motion": "stretches Ge–O antisymmetrically"}, {"frequency_cm-1": 689, "symmetry": "B2", "relative_intensity": null, "raman_active": true, "kinetic_energy": "O 87%", "motion": "stretches Ge–O antisymmetrically"}, {"frequency_cm-1": 692, "symmetry": "E (⊥ c)", "relative_intensity": 0, "raman_active": true, "kinetic_energy": "O 87%", "motion": "stretches Ge–O antisymmetrically"}, {"frequency_cm-1": 694, "symmetry": "A2 (∥ c)", "relative_intensity": 19, "raman_active": false, "kinetic_energy": "O 88%", "motion": "stretches Ge–O"}, {"frequency_cm-1": 731, "symmetry": "B1", "relative_intensity": null, "raman_active": true, "kinetic_energy": "O 88%", "motion": "stretches Ge–O"}, {"frequency_cm-1": 745, "symmetry": "A2 (∥ c)", "relative_intensity": 27, "raman_active": false, "kinetic_energy": "O 91%", "motion": "stretches Ge–O"}, {"frequency_cm-1": 753, "symmetry": "E (⊥ c)", "relative_intensity": 0, "raman_active": true, "kinetic_energy": "O 88%", "motion": "stretches Ge–O"}, {"frequency_cm-1": 769, "symmetry": "A1", "relative_intensity": null, "raman_active": true, "kinetic_energy": "O 85%", "motion": "stretches Ge–O antisymmetrically"}, {"frequency_cm-1": 774, "symmetry": "B2", "relative_intensity": null, "raman_active": true, "kinetic_energy": "O 85%, Ge 15%", "motion": "stretches Ge–O antisymmetrically"}, {"frequency_cm-1": 788, "symmetry": "E (⊥ c)", "relative_intensity": 23, "raman_active": true, "kinetic_energy": "O 87%", "motion": "stretches Ge–O"}, {"frequency_cm-1": 796, "symmetry": "E (⊥ c)", "relative_intensity": 1, "raman_active": true, "kinetic_energy": "O 92%", "motion": "stretches Ge–O"}, {"frequency_cm-1": 815, "symmetry": "B1", "relative_intensity": null, "raman_active": true, "kinetic_energy": "O 87%", "motion": "stretches Ge–O"}, {"frequency_cm-1": 815, "symmetry": "A2 (∥ c)", "relative_intensity": 2, "raman_active": false, "kinetic_energy": "O 86%", "motion": "stretches Ge–O antisymmetrically"}, {"frequency_cm-1": 816, "symmetry": "B2", "relative_intensity": null, "raman_active": true, "kinetic_energy": "O 94%", "motion": "stretches Ge–O"}, {"frequency_cm-1": 834, "symmetry": "A1", "relative_intensity": null, "raman_active": true, "kinetic_energy": "O 94%", "motion": "stretches Ge–O"}, {"frequency_cm-1": 834, "symmetry": "E (⊥ c)", "relative_intensity": 29, "raman_active": true, "kinetic_energy": "O 90%", "motion": "stretches Ge–O"}, {"frequency_cm-1": 859, "symmetry": "A2 (∥ c)", "relative_intensity": 11, "raman_active": false, "kinetic_energy": "O 97%", "motion": "stretches Ge–O antisymmetrically"}, {"frequency_cm-1": 864, "symmetry": "B1", "relative_intensity": null, "raman_active": true, "kinetic_energy": "O 97%", "motion": "stretches Ge–O antisymmetrically"}, {"frequency_cm-1": 875, "symmetry": "E (⊥ c)", "relative_intensity": 0, "raman_active": true, "kinetic_energy": "O 94%", "motion": "stretches Ge–O antisymmetrically"}]}, "structure": {"cell": {"a": 6.889, "c": 12.548}, "sites": [["Gd", "8b", 0.1227, 0.3501, 0.1152], ["Ge", "8b", 0.0985, 0.1549, 0.629], ["O", "4a", 0.8038, 0.8038, 0], ["O", "8b", 0.0276, 0.0756, 0.8752], ["O", "8b", 0.0607, 0.6615, 0.1777], ["O", "8b", 0.143, 0.3105, 0.2959]], "relaxed_in": "r²SCAN", "starting_structure": "a calculated one from the Open Quantum Materials Database"}, "ground_state": {"method": "r²SCAN", "program": "dft", "energy_above_hull_meV_per_atom": 0, "magnetic_order": "antiferromagnetic", "kind_of_order_is_decided_in_this_method": false}, "notes_on_the_results": {"notes": ["The Born charges, as means over directions and each element's atoms, are 3.96 for Gd, 3.48 for Ge and −2.12 for O. A line's dipole needn't follow from the mean Born charges, since their principal values run from −3.18 to −1.15 for O.", "The remaining notes are on the crystal's structure and ground state.", "The magnetic order is undecided, since the lowest states are too close to rank with confidence."]}, "run_times": {"this_property": ["r²SCAN finite-difference Γ-point phonons with their ground state (44 atoms, 16 k-points, spin-polarised): 62 min on 16 vCPUs (AMD EPYC).", "r²SCAN single point with Berry-phase polarisation, 34 runs (44 atoms, 32 k-points, spin-polarised): 5.4 to 8.7 min each on 16 vCPUs, summing to 3.8 h.", "HSE06 single point (44 atoms, 8 k-points, spin-polarised): 3.0 min on 16 vCPUs (AMD EPYC).", "HSE06 DFPT permittivity and Born charges with their ground state (44 atoms, 8 k-points, spin-polarised): 32 min on 32 vCPUs (AMD EPYC).", "Together these used 94 vCPU-hours."]}}